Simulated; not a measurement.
{"formula": "GdCd4O(BO3)3", "space_group": "Cm", "property": "relaxed structure and ground state", "method": {"name": "r²SCAN", "program": "ABINIT 10.8.3", "in_general": "The crystal is relaxed with density functional theory in ABINIT, a plane-wave PAW code, using r²SCAN, a meta-GGA functional, with spin. DFT starts from a learned potential's guess (PET-MAD or PET-OMat) where that lies near the starting structure, and from the starting structure too where the guess goes far. A few collinear magnetic orders are tried wherever a moment survives, and the relaxation keeps the starting symmetry unless such an order lowers it. All this is at 0 K, for perfectly ordered crystals, without zero-point energy, spin–orbit coupling, a Hubbard U or long-range dispersion forces. ABINIT's PAW files are the JTH set, which was made with PBE.", "caveats": ["With this program's PAW files, the formation energies of some oxides, nitrides and fluorides lay 0.04 to 0.07 eV per atom from another program's in tests."]}, "caution": "Some of these results are doubtful; see the notes after them.", "structure": {"cell": {"a": 7.941, "b": 15.716, "c": 3.538, "beta": 100.1}, "sites": [["Gd", "2a", 0.0015, 0, -0.0067], ["Cd", "4b", 0.1431, 0.3871, 0.3361], ["Cd", "4b", 0.2675, 0.1841, 0.6378], ["B", "2a", 0.3756, 0, 0.7083], ["B", "4b", 0.458, 0.3033, 0.0909], ["O", "2a", 0.2017, 0, 0.5832], ["O", "2a", 0.8202, 0, 0.4198], ["O", "4b", 0.0972, 0.144, 0.0721], ["O", "4b", 0.2982, 0.3253, 0.8968], ["O", "4b", 0.4616, 0.0765, 0.7699], ["O", "4b", 0.4798, 0.2321, 0.3176]], "relaxed_in": "r²SCAN", "starting_structure": "a measured one from the Crystallography Open Database", "before_relaxation": {"space_group": "Cm", "cell": {"a": 7.992, "b": 15.777, "c": 3.494, "beta": 100.22}, "sites": [["Gd", "2a", 0, 0, 0], ["Cd", "4b", 0.1487, 0.3878, 0.3389], ["Cd", "4b", 0.2664, 0.1782, 0.6449], ["B", "2a", 0.3818, 0, 0.7086], ["B", "4b", 0.4558, 0.3014, 0.0906], ["O", "2a", 0.2108, 0, 0.5966], ["O", "2a", 0.8248, 0, 0.4146], ["O", "4b", 0.094, 0.1472, 0.0786], ["O", "4b", 0.2939, 0.3209, 0.8846], ["O", "4b", 0.4627, 0.0771, 0.7616], ["O", "4b", 0.4752, 0.2303, 0.2996]]}}, "values": {"volume_Å3_per_atom": 12.08, "density_g_per_cm3": 6.11, "formation_energy_eV_per_atom": -2.208, "band_gap_eV": 2.57, "least_direct_gap_eV": 2.74, "magnetic_order": "ferromagnetic", "net_spin_moment_μB_per_formula_unit": 7.0, "largest_atomic_spin_moment_μB": 6.66}, "measured": ["Measured at an unlisted temperature: a = 7.992 Å, b = 15.777 Å, c = 3.494 Å and β = 100.22° (Zou et al., Journal of Materials Chemistry, 2012; COD 7208618). The relaxed volume is 0.3% larger. In the measured cell, the relaxed fractional coordinates put every atom within 0.10 Å of its measured place."], "notes_on_the_results": {"notes": ["Relaxed GdCd₄O(BO₃)₃: space group Cm, 18 atoms in the primitive cell, 12.08 Å³ per atom, 6.11 g/cm³", "Neighbours: Gd has 6 O at 2.26 to 2.39 Å [GdO₆ octahedron, angles 75 to 104°; 2 more O at 3.17 Å]. Cd1 has 6 O at 2.25 to 2.36 Å [CdO₆ octahedron, angles 79 to 101°]. Cd2 has 7 O (5 at 2.28 to 2.40 and 2 at 2.71 to 2.79 Å) [1 more O at 2.94 Å]. B1 and B2 have 3 O at 1.37 to 1.39 Å. O1 has 1 B at 1.37 Å and 2 Gd at 2.33 and 2.39 Å. O2 has 2 Cd at 2.25 Å and 2 Gd at 2.26 and 2.27 Å. O3 has 1 B at 1.39 Å, 2 Cd at 2.30 and 2.31 Å and 1 Gd at 2.39 Å. O4 and O5 have 1 B at 1.38 Å and 3 Cd at 2.28 to 2.40 Å. O6 has 1 B at 1.37 Å and 4 Cd (2 at 2.27 to 2.32 and 2 at 2.71 to 2.79 Å). The shortest Cd–B distance is 2.74 Å, Cd–Cd 3.45 Å, Gd–Gd 3.54 Å and Gd–Cd 3.73 Å.", "Formation energy: −2.208 eV per atom, from ferromagnetic hcp Gd (space group P6_3/mmc), hcp Cd (space group P6_3/mmc), α-rhombohedral B (space group R-3m) and O₂ molecules.", "Magnetism: undecided, since the lowest states are too close to rank with confidence. One has opposed spins and no net moment, and the results here are for another, which is ferromagnetic, with a net moment of 7.00 μB per formula unit (μ₀M = 0.375 T). The moments within atomic spheres, whose radii are about 0.4 of each atom's shortest bond and so grow with it, are Gd 6.66 μB.", "This is the lowest state found from seven collinear starts. On the structure relaxed from parallel spins, rougher runs with fewer k-points give the states these energies in meV per Gd, by the share of Gd–Gd pairs that are opposed: all at 3.54 Å, all at 7.94 Å and half at 8.80 Å, −4.4; all at 3.54 Å, none at 7.94 Å and all at 8.80 Å, −4.4; half at 3.54 Å, all at 7.94 Å and half at 8.80 Å, −2.6; none at 3.54 Å, all at 7.94 Å and half at 8.80 Å, −2.4; parallel, 0. With each relaxed and with the full k-points, the lowest of them no longer lies lower. The list leaves out further states, from −1.9 up.", "Band gap (r²SCAN): 2.57 eV, indirect, from the zone-boundary point k = (0, 1, 0) to Γ. Both edges belong to the majority spin. The least direct gap within one spin is 2.74 eV, at Γ. Here k is in the reciprocal axes of the conventional cell."]}, "run_times": {"this_calculation": ["ABINIT, r²SCAN single point, 13 runs (spin-polarised): from 8.0 min (18 atoms, 20 k-points, light settings) to 6.6 h (72 atoms, 8 k-points, light settings) on 16 vCPUs, summing to 12 h.", "The learned potential PET-OMat, finite-difference Hessian to precondition DFT's relaxation (18 atoms): 12 s on 4 vCPUs (AMD EPYC).", "ABINIT, r²SCAN relaxation (18 atoms, 24 k-points, spin-polarised, 4 steps): 35 min on 16 vCPUs (AMD EPYC).", "ABINIT, r²SCAN single point, unfinished (36 atoms, 60 k-points, spin-polarised): 8.0 h on 16 vCPUs (AMD EPYC).", "ABINIT, r²SCAN single point with band energies (18 atoms, 120 k-points, bands at 106 k-points, spin-polarised): 68 min on 16 vCPUs (AMD EPYC).", "Together these used 353 vCPU-hours."]}}